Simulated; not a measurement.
{"formula": "CuUSn2S5", "space_group": "Cmc2_1", "property": "effective masses", "method": {"name": "r²SCAN+rVV10 without spin–orbit coupling or phonons, as the bare bands' conductivity masses, averaged over each edge's carriers at 300 K", "program": "The DFT code and BoltzTraP2 26.3.1", "known_error": "Our tests don't cover masses that fail their checks, or that are from a gap under 0.1 eV."}, "notes": ["Carrier masses, by BoltzTraP2 on the DFT code's bands in r²SCAN+rVV10 without spin–orbit coupling, whose gap is 0.08 eV. They are averaged over the carriers in all of a band edge's valleys at 300 K, with one relaxation time, and over magnetic domains. The figures in these notes are only a guide, and aren't given as values.", "In reality an actinide's 5f bands are much changed by spin–orbit coupling and by correlation, which are left out, so the figures for any edge that is made of them are only a rough guide.", "The remaining notes are on the crystal's structure and ground state.", "A partly filled 5f shell has several states in r²SCAN, and a calculation can end in one that is up to 0.1 eV per atom above the lowest, with another gap and another ranking of the magnetic orders.", "The ground state's moments on uranium are the spins alone, without the orbital moments that spin–orbit coupling brings. The real moments on uranium, and their order, may be quite different, or they may vanish.", "r²SCAN puts the filled 5f levels of uranium too high and the empty ones too low, so the real gap may be much wider than r²SCAN's.", "r²SCAN+rVV10 can choose the wrong magnetic order, or give one to a crystal that really has none."], "caution": "Some of these results are doubtful; see the notes after them.", "values": {"electron_mass_mₑ": null, "hole_mass_mₑ": null}, "structure": {"cell": {"a": 3.956, "b": 17.716, "c": 12.004}, "sites": [["Cu", "4a", 0, 0.071, 0], ["U", "4a", 0, 0.295, 0.4261], ["Sn", "4a", 0, 0.3784, 0.797], ["Sn", "4a", 0, 0.4138, 0.169], ["S", "4a", 0, 0.0088, 0.1667], ["S", "4a", 0, 0.1456, 0.4429], ["S", "4a", 0, 0.1934, 0.0671], ["S", "4a", 0, 0.2241, 0.781], ["S", "4a", 0, 0.4417, 0.4005]], "relaxed_in": "r²SCAN+rVV10", "starting_structure": "a calculated one from the Alexandria database"}, "ground_state": {"method": "r²SCAN+rVV10", "program": "dft", "energy_above_hull_meV_per_atom": 64, "magnetic_order": "antiferromagnetic"}, "notes_on_the_results": {"notes": ["Electrons: 4.71 mₑ along c, 7.84 along a and 16.5 along b, with a harmonic mean of 7.49. Within the layers the mass runs from 4.71 mₑ along c to 7.84 along a, with a harmonic mean of 5.88. Their density-of-states mass, with all bands and valleys, is 4.90 mₑ. At the edge's own wavevector, the next band of its spin lies 0.21 eV higher. Among the states within 0.1 eV of the edge, that vertical distance falls to zero.", "Holes: 0.43 mₑ along a, 0.85 along b and 1.55 along c, with a harmonic mean of 0.72. Within the layers the mass runs from 0.43 mₑ along a to 1.55 along c, with a harmonic mean of 0.67. Their density-of-states mass, with all bands and valleys, is 0.80 mₑ. At the edge's own wavevector, the next band of its spin lies 0.41 eV lower. Among the states within 0.1 eV of the edge, that vertical distance falls to about 0.18 eV.", "The magnetic cell is twice as large as the crystal's primitive cell. That folds the bands, so the next band can be the same one, brought from another wavevector.", "With a gap under 0.1 eV the masses are unsure, since a slight error in the levels could close it, or change a light mass greatly.", "The remaining notes are on the crystal's structure and ground state.", "The crystal's relaxation moved far from the starting structure."]}, "run_times": {"this_property": ["r²SCAN+rVV10 single point with band energies, 8 runs (36 atoms, 120 k-points, spin-polarised): from 3.8 min (bands at 28 k-points) to 13 min (bands at 160 k-points) on 16 vCPUs, summing to 59 min.", "BoltzTraP2, band interpolation and Boltzmann transport (36 atoms, 14 bands, 411 irreducible k-points): 16 s on 4 vCPUs (Intel Xeon).", "Together these used 16 vCPU-hours."]}}